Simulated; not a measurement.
{"formula": "KOs2O6", "space_group": "Fd-3m", "property": "relaxed structure and ground state", "method": {"name": "PBE", "program": "dft", "in_general": "The crystal is relaxed with density functional theory in a plane-wave PAW code, using PBE, a GGA functional, with spin. DFT starts from a learned potential's guess (PET-MAD or PET-OMat) where that lies near the starting structure, and from the starting structure too where the guess goes far. A few collinear magnetic orders are tried wherever a moment survives, and the relaxation keeps the starting symmetry unless such an order lowers it. All this is at 0 K, for perfectly ordered crystals, without zero-point energy, spin–orbit coupling, a Hubbard U or long-range dispersion forces."}, "structure": {"origin_choice": 2, "cell": {"a": 10.185}, "sites": [["K", "8a", 0.125, 0.125, 0.125], ["Os", "16d", 0.5, 0.5, 0.5], ["O", "48f", 0.4347, 0.125, 0.125]], "relaxed_in": "PBE", "starting_structure": "a measured one from the Crystallography Open Database", "before_relaxation": {"space_group": "Fd-3m", "origin_choice": 2, "cell": {"a": 10.086}, "sites": [["K", "8a", 0.125, 0.125, 0.125], ["Os", "16d", 0.5, 0.5, 0.5], ["O", "48f", 0.436, 0.125, 0.125]]}}, "values": {"volume_Å3_per_atom": 14.67, "density_g_per_cm3": 6.48, "formation_energy_eV_per_atom": -1.212, "band_gap_eV": 0.0, "magnetic_order": "none"}, "measured": ["Measured at an unlisted temperature: a = 10.086 Å (Journal of Solid State Chemistry 179, 336, 2006; COD 1529026). The relaxed volume is 3.0% larger. In the measured cell, the relaxed fractional coordinates put every atom within 0.02 Å of its measured place."], "notes_on_the_results": {"notes": ["Relaxed KOs₂O₆: space group Fd-3m, 18 atoms in the primitive cell, 14.67 Å³ per atom, 6.48 g/cm³", "Neighbours: K has 18 O (6 at 3.15 and 12 at 3.65 Å). Os has 6 O at 1.92 Å [OsO₆ octahedron]. O has 2 Os at 1.92 Å (139° apart) and 3 K (1 at 3.15 and 2 at 3.65 Å). The shortest Os–Os distance is 3.60 Å.", "Formation energy: −1.212 eV per atom, from bcc K (space group Im-3m), hcp Os (space group P6_3/mmc) and O₂ molecules.", "Magnetism: no moments. No lower state came from starting with parallel or opposed spins.", "Band gap (PBE): none, so it is a metal. The density of states at the Fermi level, averaged over about 0.1 eV, is 0.30 per eV per atom."]}, "run_times": {"this_calculation": ["PBE single point, 9 runs: from 6 s (18 atoms, 4×4×4 k-mesh, light settings) to 29 s (36 atoms, 32 k-points, spin-polarised, light settings) on 4 vCPUs (AMD EPYC), summing to 1.9 min.", "PBE relaxation (18 atoms, 6×6×6 k-mesh, 5 steps): 10 s on 4 vCPUs (AMD EPYC).", "PBE single point with band energies (18 atoms, 6×6×6 k-mesh, bands at 47 k-points): 11 s on 4 vCPUs (AMD EPYC).", "Together these used 9.1 vCPU-minutes."]}}